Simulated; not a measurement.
{"formula": "ScAu", "space_group": "Pm-3m", "property": "relaxed structure and ground state", "method": {"name": "AM05", "program": "VASP 6.6.1", "in_general": "The crystal is relaxed with density functional theory in VASP, a plane-wave PAW code, using AM05, a GGA functional, with spin. DFT starts from a learned potential's guess (PET-MAD or PET-OMat) where that lies near the starting structure, and from the starting structure too where the guess goes far. A few collinear magnetic orders are tried wherever a moment survives, and the relaxation keeps the starting symmetry unless such an order lowers it. All this is at 0 K, for perfectly ordered crystals, without zero-point energy, spin–orbit coupling, a Hubbard U or long-range dispersion forces. VASP gives the energies, forces and stresses, and our own optimiser moves the atoms and the cell, with the stress corrected for the finite cutoff."}, "values": {"volume_Å3_per_atom": 18.9, "density_g_per_cm3": 10.63, "formation_energy_eV_per_atom": -0.796, "band_gap_eV": 0.0, "magnetic_order": "none"}, "structure": {"cell": {"a": 3.356}, "sites": [["Sc", "1a", 0, 0, 0], ["Au", "1b", 0.5, 0.5, 0.5]], "relaxed_in": "AM05", "starting_structure": "a measured one from the Crystallography Open Database", "before_relaxation": {"space_group": "Pm-3m", "cell": {"a": 3.37}, "sites": [["Sc", "1a", 0, 0, 0], ["Au", "1b", 0.5, 0.5, 0.5]]}}, "measured": ["Measured at an unlisted temperature: a = 3.370 Å (Transactions of the Metallurgical Society of AIME 224, 1082, 1962; COD 1510291). The relaxed volume is 1.2% smaller."], "notes_on_the_results": {"notes": ["Relaxed ScAu: space group Pm-3m, 2 atoms in the primitive cell, 18.90 Å³ per atom, 10.63 g/cm³", "Neighbours: Sc has 8 Au at 2.91 Å and 6 Sc at 3.36 Å. Au has 8 Sc at 2.91 Å and 6 Au at 3.36 Å.", "Formation energy: −0.796 eV per atom, from hcp Sc (space group P6_3/mmc) and fcc Au (space group Fm-3m).", "Magnetism: no moments. No lower state came from starting with parallel or opposed spins.", "Band gap (AM05): none, so it is a metal. The density of states at the Fermi level, averaged over about 0.1 eV, is 0.75 per eV per atom."]}, "run_times": {"this_calculation": ["VASP, AM05 single point, 7 runs (light settings): from 8 s (2 atoms, 11×11×11 k-mesh) to 48 s (4 atoms, 512 k-points, spin-polarised) on 16 vCPUs, summing to 3.1 min.", "The learned potential PET-OMat, finite-difference Hessian to precondition DFT's relaxation, 2 runs (2 atoms): 9 to 11 s each on 4 vCPUs (AMD EPYC).", "VASP, AM05 relaxation, 2 runs (2 atoms, 3 steps): 25 s (2,916 k-points) and 33 s (1,372 k-points) on 16 vCPUs.", "VASP, AM05 single point with band energies (2 atoms, 1,372 k-points, bands at 118 k-points): 13 s on 16 vCPUs (Intel Xeon).", "Together these used 70 vCPU-minutes."]}}